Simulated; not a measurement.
{"formula": "U3O8", "space_group": "Cmcm", "property": "altermagnetism and spin splitting", "method": {"name": "r²SCAN+U (U = 1 eV on uranium)", "program": "dft", "known_error": "Its classing of a given order agreed with a second analysis for all 137 antiferromagnets in our tests, so it is as sure as the calculated order and structure."}, "notes": ["The values leave out spin–orbit coupling.", "The remaining notes are on the crystal's structure and ground state.", "The moments on uranium are the spins alone, without the orbital moment, which opposes the spin and is usually as large or larger. The real moments on uranium, and their order, may be quite different, or they may vanish.", "In our tests on UO₂, CeO₂ and CeF₃, the gap in r²SCAN+U was about 1 to 3 eV too narrow (against the measured gaps in Chen and Kaltsoyannis, J. Phys. Chem. C 126, 11426, 2022; Lukens et al., Chemical Science, 2023; and Itoh et al., Journal of Luminescence, 2009).", "With spin–orbit coupling a gap in r²SCAN+U is usually too narrow, so it needn't be nearer the real one than the gap without.", "r²SCAN+U can choose the wrong magnetic order, or give one to a crystal that really has none."], "caution": "The crystal's structure or ground state is in some doubt; see the notes after the results.", "structure": {"cell": {"a": 7.084, "b": 11.513, "c": 8.336}, "sites": [["U", "4c", 0, 0.0113, 0.25], ["U", "4c", 0, 0.3332, 0.25], ["U", "4c", 0, 0.6509, 0.25], ["O", "4a", 0, 0, 0], ["O", "4c", 0, 0.8308, 0.25], ["O", "8f", 0, 0.3486, 0.5216], ["O", "8g", 0.1818, 0.1896, 0.25], ["O", "8g", 0.1826, 0.4779, 0.25]], "relaxed_in": "r²SCAN+U (U = 1 eV on uranium)", "starting_structure": "a measured one from the Crystallography Open Database"}, "values": {"is_altermagnet": false, "largest_spin_moment_within_a_sphere_μB": 0.9}, "ground_state": {"method": "r²SCAN+U", "program": "dft", "energy_above_hull_meV_per_atom": 0, "magnetic_order": "antiferromagnetic"}, "notes_on_the_results": {"notes": ["In the calculated order, spins are parallel out to 3.71 Å, and opposed in all of the U1–U2 pairs at 4.09 Å and in all of the U1–U1 pairs at 4.18 Å. An element's sites are numbered as they come in the structure. The real crystal's pattern can be another.", "It isn't an altermagnet, since a translation takes one spin's atoms to the other's, which makes the two spins' bands the same at every k-point. None of the orders that were searched is one.", "The remaining notes are on the crystal's structure and ground state.", "The ground state's band edges weren't searched for again with spin–orbit coupling, so its gap with that may be too wide."]}}